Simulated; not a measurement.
{"title": "Infrared bands of the groups that end β-Si₃N₄(10-10) with 4.5 NH₂ and 4.5 NH per nm²", "sort": "a face's ending", "surface": "β-Si₃N₄(10-10) with 4.5 NH₂ and 4.5 NH per nm²", "series": [{"series": "faces that are ended with NHₓ", "what_changes": "the surface", "here": "β-Si₃N₄(10-10) with 4.5 NH₂ and 4.5 NH per nm²"}], "method": {"structures": "The slab was cut from the bulk crystal, with six planes of Si. Its lowest layers are held at the bulk's places, and their cut bonds are capped with H. Its top was annealed with the learned potential PET-MAD-S 1.6, and r²SCAN+rVV10 then chose among several forms. r²SCAN+rVV10 in our DFT code relaxed the slab. The periodic cell is 11.56 by 11.56 Å at 98°, with about 10 Å of vacuum along z. For this record each method relaxed all but the 48 held atoms again, in that same cell, by our quasi-Newton optimiser on VASP's forces, to 0.015 eV/Å unless a doubt says otherwise.", "dft": "Plane-wave PAW DFT in VASP 6.6.1, with a cutoff of 520 eV, the Γ point alone, Gaussian smearing of 0.01 eV, a dipole correction, and no spin unless a note says so. A value is r²SCAN+rVV10's unless it names another method.", "vibrations": "Each method's force constants are from central differences of its forces, at ±0.03 Å, or ±0.015 Å for an H on C, N, O, F or another H. Only the atoms whose positions are listed move: the top's ending groups, and usually the atoms that hold them. The others are held in place, and atoms that a translation of the slab relates share their constants.", "bands": "A band gathers nearby modes with one assignment, and gives their summed intensity and their mean wavenumber, weighted by the intensities of r²SCAN+rVV10's modes. Another method's modes, and those with every moving H replaced by D, are matched by overlap, and left out where that is poor. Modes under 300 cm⁻¹ aren't given, nor the slab's own, nor most that are dark because like groups move out of phase. A band's coupling is the kinetic energy that the held neighbours would have as free masses, as a share of its own. It's stated from 4%, where the band is less sure, and the band is left out from 8%, or from 30% for a ligand's own motion. Some that are given still lie among the slab's own phonons, and would mix with them.", "assignments": "Our code makes the assignments, by each bond's share of the potential energy and the bends' kinetic energies. Shares are rough for bends, and for bonds in a ring or a bridge, so a name with a share under half is unsure too. “On” lists a group's bonded neighbours, and a dash says nothing of a bond's order. Symmetric and antisymmetric compare a bridge's bonds to like atoms, and otherwise the like bonds of the atom that is named first. A group is called hydrogen-bonded if its H points towards a C, N, O or F within 2.2 Å, and weakly so within 2.6 Å. Those limits are 2.3 and 2.9 Å for a heavier chalcogen or halogen, and 1.8 and 2.05 Å for a hydride. A force constant is the Cartesian one between the bond's two atoms, along the bond, and not a valence one.", "intensities": "An intensity is the usual double-harmonic one, per mole of cells, for only the named directions of the field. The normal one is from the slope of the whole cell's dipole, so it includes the slab's screening, and is that for a field in the vacuum. The in-plane one sums both directions, from PBEsol's Born charges by perturbation theory, with no dipole correction. These are rough on so few k-points, and what their sum misses zero by is taken off the slab's own heavy atoms. ", "anharmonicity": "“With anharmonicity” is an estimate for stretches of H, which takes each bond as a Morse oscillator whose exponent is from DFT's forces at ±0.06 Å, with one exponent for all of a carbon's H. It's rough for hydrogen-bonded groups."}, "known_errors": ["Against 27 measured bands of groups on oxides and nitrides, mostly as powders or films, r²SCAN+rVV10's wavenumbers (with anharmonicity for stretches of H, and otherwise harmonic) are a median 1.5% off, or 27 cm⁻¹, with 11 too high. 25 are within 6%, and the worst is 9% off. Of 24 differences of 20 cm⁻¹ or more between like bands, 19 have the right sign, and their median error is 60%. 2 more measured bands couldn't be matched with a calculated one. 1 hadn't finished, and couldn't turn the verdict. That missed our marks, which were a median of 2.5%, nine in ten within 6%, four signs in five, and differences to 50%.", "Intensities weren't checked on surfaces. In 21 measured bands of 8 small gases, r²SCAN+rVV10's are a median 18% off, and lie between 0.7 and 1.6 times the measured ones, which are themselves unsure by 10 to 20%.", "On 10 structures, letting one more shell of atoms move moved the bands above 1200 cm⁻¹ by a median of under 0.1% (at most 0.9%), and moved or split the lower ones by a median 0.7% (at most 7.4%). The former's intensities of over 10 km/mol changed by a median of under 1% (at most 87%).", "On 10 structures, a cutoff of 800 eV with finer grids (or on a metal a finer k-mesh and semicore shells) moved the bands above 1200 cm⁻¹ by a median 0.4% (at most 0.9%), and moved or split the lower ones by a median 0.2% (at most 2.1%). The former's intensities of over 10 km/mol changed by a median 3% (at most 25%).", "Wavenumbers are unscaled, and are for this one structure at rest, with its periodic images moving in phase. Overtones, Fermi resonances, line widths, temperature, other conformers and sites, and coupling to groups that are held are all left out."], "on_this_surface": {"moving_atoms": "Si₆N₁₂H₁₈", "modes_given": "45 of 108", "bands": [{"assignment": "antisymmetric N–H stretch of hydrogen-bonded NH₂ on Si", "at": "N103 N104 N105 N106 N107 N108", "modes": 6, "harmonic_per_cm": {"r²SCAN+rVV10": 3532, "rev-vdW-DF2": 3420, "PBEsol": 3438, "HSE06-D3(BJ)": 3581}, "with_anharmonicity_per_cm": 3372, "harmonic_with_D_per_cm": 2597, "normal_intensity_km_per_mol": {"r²SCAN+rVV10": 0.2, "rev-vdW-DF2": 0.4, "PBEsol": 3.3, "HSE06-D3(BJ)": 1.4}, "in_plane_intensity_km_per_mol": {"PBEsol": 190}, "bond_Å": {"r²SCAN+rVV10": 1.015, "rev-vdW-DF2": 1.025, "PBEsol": 1.027, "HSE06-D3(BJ)": 1.013}, "force_constant_eV_per_Å2": 40.4}, {"assignment": "N–H stretch of NH on two Si", "at": "N73 N74 N75 N76 N77 N78", "modes": 6, "harmonic_per_cm": {"r²SCAN+rVV10": 3523, "rev-vdW-DF2": 3412, "PBEsol": 3392, "HSE06-D3(BJ)": 3573}, "with_anharmonicity_per_cm": 3364, "harmonic_with_D_per_cm": 2574, "normal_intensity_km_per_mol": {"r²SCAN+rVV10": 22, "rev-vdW-DF2": 19, "PBEsol": 19, "HSE06-D3(BJ)": 28}, "in_plane_intensity_km_per_mol": {"PBEsol": 450}, "bond_Å": {"r²SCAN+rVV10": 1.013, "rev-vdW-DF2": 1.023, "PBEsol": 1.027, "HSE06-D3(BJ)": 1.011}, "force_constant_eV_per_Å2": 41.0}, {"assignment": "symmetric N–H stretch of hydrogen-bonded NH₂ on Si", "at": "N103 N104 N105 N106 N107 N108", "modes": 6, "harmonic_per_cm": {"r²SCAN+rVV10": 3420, "rev-vdW-DF2": 3301, "PBEsol": 3260, "HSE06-D3(BJ)": 3466}, "range_per_cm": [3420, 3432], "with_anharmonicity_per_cm": 3253, "harmonic_with_D_per_cm": 2477, "normal_intensity_km_per_mol": {"r²SCAN+rVV10": 15, "rev-vdW-DF2": 14, "PBEsol": 14, "HSE06-D3(BJ)": 23}, "in_plane_intensity_km_per_mol": {"PBEsol": 1700}, "bond_Å": {"r²SCAN+rVV10": 1.017, "rev-vdW-DF2": 1.027, "PBEsol": 1.032, "HSE06-D3(BJ)": 1.015}, "force_constant_eV_per_Å2": 39.5, "hydrogen_bond": "2.13 Å from H to N"}, {"assignment": "scissor of NH₂ on Si", "at": "N103 N104 N105 N106 N107 N108", "modes": 6, "harmonic_per_cm": {"r²SCAN+rVV10": 1581, "rev-vdW-DF2": 1538, "PBEsol": 1515, "HSE06-D3(BJ)": 1589}, "range_per_cm": [1581, 1605], "harmonic_with_D_per_cm": 1179, "normal_intensity_km_per_mol": {"r²SCAN+rVV10": 130, "rev-vdW-DF2": 110, "PBEsol": 110, "HSE06-D3(BJ)": 130}, "in_plane_intensity_km_per_mol": {"PBEsol": 34}}, {"assignment": "bend of NH on two Si", "at": "N73 N74 N75 N76 N77 N78", "mixed_with": "antisymmetric Si–N stretch of NH on two Si (10%)", "modes": 6, "harmonic_per_cm": {"r²SCAN+rVV10": 1169, "rev-vdW-DF2": 1141, "PBEsol": 1135, "HSE06-D3(BJ)": 1178}, "range_per_cm": [1152, 1170], "harmonic_with_D_per_cm": 975, "normal_intensity_km_per_mol": {"r²SCAN+rVV10": 3.2, "rev-vdW-DF2": 2.6, "PBEsol": 2.0, "HSE06-D3(BJ)": 3.2}, "in_plane_intensity_km_per_mol": {"PBEsol": 1300}}, {"assignment": "rock of NH₂ on Si", "at": "N103 N104 N105 N106 N107 N108", "modes": 6, "harmonic_per_cm": {"r²SCAN+rVV10": 945, "rev-vdW-DF2": 930, "PBEsol": 932, "HSE06-D3(BJ)": 952}, "range_per_cm": [928, 945], "harmonic_with_D_per_cm": 731, "normal_intensity_km_per_mol": {"r²SCAN+rVV10": 2.9, "rev-vdW-DF2": 1.0, "PBEsol": 0.3, "HSE06-D3(BJ)": 2.8}, "in_plane_intensity_km_per_mol": {"PBEsol": 990}}, {"assignment": "Si–N stretch of NH₂ on Si", "at": "N103 N104 N105 N106 N107 N108", "share_percent": 67, "modes": 3, "harmonic_per_cm": {"r²SCAN+rVV10": 866, "rev-vdW-DF2": 841, "PBEsol": 847, "HSE06-D3(BJ)": 875}, "range_per_cm": [846, 866], "harmonic_with_D_per_cm": 835, "normal_intensity_km_per_mol": {"r²SCAN+rVV10": 220, "rev-vdW-DF2": 190, "PBEsol": 200, "HSE06-D3(BJ)": 230}, "in_plane_intensity_km_per_mol": {"PBEsol": 41}, "bond_Å": {"r²SCAN+rVV10": 1.729, "rev-vdW-DF2": 1.742, "PBEsol": 1.738, "HSE06-D3(BJ)": 1.727}, "force_constant_eV_per_Å2": 19.8}, {"assignment": "wag of NH₂ on Si", "at": "N103 N104 N105 N106 N107 N108", "share_percent": 70, "mixed_with": "motion of the slab's own bonds (13%)", "coupling_percent": 4, "modes": 6, "harmonic_per_cm": {"r²SCAN+rVV10": 704, "rev-vdW-DF2": 696, "PBEsol": 713, "HSE06-D3(BJ)": 713}, "range_per_cm": [704, 732], "normal_intensity_km_per_mol": {"r²SCAN+rVV10": 180, "rev-vdW-DF2": 180, "PBEsol": 190, "HSE06-D3(BJ)": 190}, "in_plane_intensity_km_per_mol": {"PBEsol": 2500}}], "strongest_left_out_for_their_coupling": ["bend of NH on two Si", "antisymmetric Si–N stretch of NH on two Si", "symmetric Si–N stretch of NH on two Si", "torsion of NH₂ on Si"], "agreement": "rev-vdW-DF2's wavenumbers lie a mean 2.6% below r²SCAN+rVV10's, and it agrees on the order of 4 of 4 pairs of bands 20 to 200 cm⁻¹ apart. PBEsol's wavenumbers lie a mean 2.6% below r²SCAN+rVV10's, and it agrees on the order of 4 of 4 pairs of bands 20 to 200 cm⁻¹ apart. HSE06-D3(BJ)'s wavenumbers lie a mean 1.1% above r²SCAN+rVV10's, and it agrees on the order of 4 of 4 pairs of bands 20 to 200 cm⁻¹ apart.", "positions_Å": "N73 4.76 10.96 11.06; N74 6.95 9.05 11.06; N75 2.57 12.87 11.06; N76 9.14 7.14 11.06; N77 11.32 5.23 11.06; N78 13.51 3.33 11.06; Si79 14.46 -2.28 11.59; Si80 16.65 -4.18 11.59; Si81 12.27 -0.37 11.59; Si82 18.84 -6.09 11.59; Si83 7.90 3.45 11.59; Si84 10.09 1.54 11.59; H97 5.15 10.50 11.87; H98 7.34 8.59 11.87; H99 2.96 12.40 11.87; H100 9.52 6.68 11.87; H101 11.71 4.77 11.87; H102 13.90 2.86 11.87; N103 14.41 -2.54 13.30; N104 16.60 -4.44 13.30; N105 12.22 -0.63 13.30; N106 18.79 -6.35 13.30; N107 7.85 3.19 13.30; N108 10.04 1.28 13.30; H109 6.94 3.43 13.69; H110 9.13 1.53 13.69; H111 17.88 -6.11 13.69; H112 11.31 -0.38 13.69; H113 13.50 -2.29 13.69; H114 15.69 -4.20 13.69; H115 15.12 -2.03 13.82; H116 17.31 -3.93 13.82; H117 12.93 -0.11 13.82; H118 19.50 -5.84 13.82; H119 8.55 3.70 13.82; H120 10.74 1.79 13.82"}, "run_times": ["r²SCAN+rVV10 relaxation in VASP, after a rough warm-up in PBEsol (120 atoms): 529 s on 32 vCPUs (AMD EPYC).", "r²SCAN+rVV10 force constants and dipole derivatives by finite differences in VASP, after a rough warm-up in PBEsol, 3 runs (120 atoms): 1,542 to 2,817 s each on 32 vCPUs (AMD EPYC, Intel Xeon).", "rev-vdW-DF2 relaxation in VASP, after a rough warm-up in PBEsol (120 atoms): 477 s on 16 vCPUs (Intel Xeon).", "rev-vdW-DF2 force constants and dipole derivatives by finite differences in VASP, after a rough warm-up in PBEsol, 3 runs (120 atoms): 679 to 1,616 s each on 16 vCPUs (AMD EPYC, Intel Xeon).", "PBEsol relaxation in VASP, after a rough warm-up in PBEsol (120 atoms): 310 s on 16 vCPUs (AMD EPYC).", "PBEsol force constants and dipole derivatives by finite differences in VASP, after a rough warm-up in PBEsol, 3 runs (120 atoms): 409 to 878 s each on 16 vCPUs (AMD EPYC, Intel Xeon).", "PBEsol Born charges by perturbation theory in VASP, after a rough warm-up in PBEsol (120 atoms): 2,266 s on 16 vCPUs (AMD EPYC).", "HSE06-D3(BJ) relaxation in VASP, after a rough warm-up in PBEsol (120 atoms): 3,708 s on 32 vCPUs (AMD EPYC).", "HSE06-D3(BJ) force constants and dipole derivatives by finite differences in VASP, after a rough warm-up in PBEsol, 3 runs (120 atoms): 4,530 to 7,231 s each on 32 vCPUs (AMD EPYC)."]}